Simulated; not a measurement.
{"material": "amorphous SiO₂/largely crystalline HfO₂ with an oxide layer of Ca", "family": "dipole layers between amorphous silica and largely crystalline hafnia", "design": {"dopant": "Ca", "codopant": null, "share": 50}, "added_cations_1e14_per_cm2": {"Ca": 7.26}, "method": "Learned potentials made this structure. NEP89 quenched the two films, and PET-MAD relaxed them, and then, with every mass set to 25 u, melted the middle of the stack at 5000 K, held it at 3200 K for 4.5 ps, cooled it to 1400 K in 9 ps and then to 100 K, and relaxed it. r²SCAN at 500 eV (PAW, Γ point, dipole correction) then relaxed it for up to 12 steps, towards 0.12 eV/Å. Atoms tagged 0 stayed where the potentials put them, and those tagged 2 moved as one body. The undoped stacks' and crystalline oxides' values were calculated beforehand in the DFT code, with the same PAW files. A threshold shift is the vacuum step of a blank, which is the same stack with a layer of HfO₂, less this stack's.", "check_against_measurements": "This method missed its check: for six elements, differences between mean shifts were 0.32 V off, where 0.25 was allowed and predicting no change gives 0.44. That supports a large change's direction, and not its size. The other quantities are unchecked. No measured shift was compared for Ca.", "limits": "There is no silicon channel, gate metal or fixed charge, and the layer was put at the interface by hand. The potentials have no explicit long-range electrostatics. PET-MAD's energies favour large dipoles more than r²SCAN's do, so it probably exaggerates differences between layers. The slab's free faces can set its gap. The melt's height is fixed by an assumed volume for each oxide, which the added thickness mostly repeats.", "note": "This is one small glass. Its step scatters from glass to glass by 0.6 to 1.2 V, depending on the layer, so only the mean of many is a prediction. A state's shares are as the DFT code divides it among the atoms, and another division would give other shares.", "zero_of_the_shifts": "The blank only adds HfO₂ to HfO₂, which should shift nothing, yet its vacuum step lies 0.26 ± 0.05 V from that of the stack with no layer, for an unknown cause. So the zero of these shifts is unsure by about that much, and those from the blank were mostly more negative than the measured ones.", "threshold_shift_of_all_cells_V": {"mean": -0.842, "standard_error": 0.079, "cells": 128, "mean_from_the_stack_with_no_layer": -0.578}, "r2SCAN": {"vacuum_step_hafnia_less_silica_eV": -0.26, "slab_gap_eV": 3.963, "highest_filled_state_shares": {"O": 0.95, "Si": 0.0, "Hf": 0.04, "Ca": 0.0}, "lowest_empty_state_shares": {"O": 0.62, "Si": 0.31, "Hf": 0.01, "Ca": 0.06}, "threshold_shift_V": -1.359, "largest_force_left_eV_per_angstrom": 0.061, "dopants": {"Ca": {"effective_coordination_number": 5.13, "oxygen_bond_angstrom": 2.329, "share_of_its_oxygens_on_Si": 0.56, "share_of_its_oxygens_on_Hf": 0.65}}, "Si_O_Si_bridges": 42, "oxygens_on_one_Si": 13, "O_O_bonds": 0}, "structure_from_the_learned_potentials": {"cell_angstrom": [10.5, 10.5, 29.0], "elements": "O O O O O O Si Si O Si Si O Si Si O O O Si O O O O O Si O Si O O O O O O Si O O Si Si Si O Si O O O O Si O O O Si O O Si Si Si O Si O O O Si O Si O O O Si O O O Si O O O Hf O Hf O O Hf O O O O O Hf Hf O O O O O O Hf O Hf O O O O Hf O O O O O O Hf Hf Hf Hf O O Hf O O O Hf Hf O O O Hf O O O Hf Hf Hf O Hf O O O Hf Hf O O Hf O O O O O Hf Ca O O Ca Ca O O Ca Ca Ca O Ca Ca O O O", "tags": "0100101101011100000011111000011001011101100101010000111000100011111111112112211222121222121121121111222111121211222221222121222221211211121121111111111111111111", "positions_angstrom": [[6.141, 8.973, 7.566], [8.945, 5.289, 17.868], [9.391, 1.949, 9.326], [10.166, 5.298, 6.52], [0.922, 7.982, 10.309], [6.963, 2.756, 8.678], [8.348, 3.21, 9.43], [8.536, 9.135, 15.058], [1.742, 6.793, 5.748], [3.289, 7.558, 14.507], [8.683, 5.002, 7.126], [7.959, 3.388, 10.96], [8.792, 3.754, 12.307], [1.064, 1.209, 16.19], [5.403, 3.307, 6.72], [3.148, 7.397, 7.924], [1.824, 9.548, 8.249], [3.17, 6.574, 6.52], [3.683, 3.306, 8.698], [4.172, 9.455, 9.315], [4.724, 9.292, 11.957], [8.461, 2.736, 18.515], [9.076, 7.284, 11.553], [3.577, 3.329, 10.341], [4.645, 6.873, 10.636], [0.199, 6.823, 6.27], [8.494, 9.266, 6.842], [4.538, 7.1, 5.791], [6.724, 8.22, 5.27], [3.697, 1.824, 10.932], [5.015, 1.31, 14.822], [7.877, 6.436, 6.904], [0.592, 8.653, 8.836], [0.969, 6.181, 12.201], [10.077, 9.801, 9.319], [9.074, 0.433, 9.837], [0.181, 7.535, 11.772], [4.852, 7.696, 12.017], [7.638, 0.006, 9.08], [7.702, 6.509, 12.049], [6.629, 0.792, 12.375], [3.407, 5.007, 6.771], [8.854, 4.558, 8.699], [2.226, 4.131, 10.807], [5.357, 8.448, 6.209], [8.186, 5.163, 12.9], [4.016, 9.436, 6.551], [2.501, 1.694, 15.531], [8.147, 7.855, 6.06], [7.968, 3.675, 6.44], [6.979, 1.038, 6.733], [7.304, 10.127, 7.553], [1.281, 9.781, 13.858], [5.506, 5.572, 10.204], [9.016, 0.433, 11.437], [4.506, 4.257, 7.687], [0.11, 7.644, 7.672], [5.345, 5.358, 8.6], [6.365, 7.321, 12.587], [3.329, 9.028, 7.999], [9.567, 7.525, 5.292], [6.842, 2.643, 7.068], [2.023, 3.948, 13.41], [8.444, 10.438, 14.04], [3.603, 7.195, 12.951], [8.156, 0.921, 12.785], [4.868, 4.221, 10.876], [2.173, 8.715, 14.731], [7.038, 5.88, 10.65], [1.322, 4.561, 12.113], [8.334, 7.797, 14.202], [0.444, 8.78, 12.799], [10.369, 3.529, 23.728], [4.92, 1.148, 19.623], [10.324, 5.15, 20.033], [10.367, 10.219, 22.202], [5.117, 9.101, 21.915], [4.872, 5.391, 18.235], [5.141, 6.8, 19.669], [5.116, 6.379, 21.716], [5.118, 3.849, 21.906], [6.865, 3.53, 23.725], [1.119, 0.156, 17.506], [8.617, 9.104, 21.91], [3.496, 3.868, 18.677], [6.867, 4.968, 22.196], [10.37, 6.335, 23.668], [10.365, 1.086, 23.679], [5.298, 2.668, 18.372], [1.616, 9.099, 21.911], [8.636, 10.365, 18.119], [3.27, 5.224, 20.149], [1.616, 7.627, 23.299], [6.823, 0.291, 19.928], [4.328, 1.853, 16.531], [8.618, 3.854, 21.913], [0.527, 0.316, 14.889], [3.022, 6.216, 15.375], [6.904, 5.328, 20.018], [6.866, 9.251, 18.068], [5.125, 1.128, 21.718], [8.617, 6.381, 21.713], [3.364, 8.775, 23.73], [10.301, 7.688, 19.726], [3.331, 10.375, 19.968], [3.374, 2.502, 20.222], [4.913, 6.234, 16.377], [1.617, 2.38, 23.304], [8.579, 6.565, 19.567], [5.116, 7.628, 23.302], [8.439, 7.817, 17.921], [9.814, 8.853, 16.022], [10.369, 4.966, 22.196], [3.368, 6.332, 23.671], [1.622, 6.376, 21.713], [10.365, 8.776, 23.726], [3.367, 10.213, 22.201], [10.263, 8.972, 18.033], [6.866, 6.336, 23.67], [6.867, 8.777, 23.728], [8.618, 1.134, 21.718], [1.741, 1.178, 19.585], [1.619, 3.847, 21.909], [4.68, 8.051, 15.183], [3.368, 3.526, 23.727], [3.368, 4.965, 22.196], [8.616, 7.631, 23.298], [5.119, 2.382, 23.3], [3.37, 1.084, 23.671], [8.826, 1.152, 19.596], [1.613, 1.127, 21.721], [3.331, 7.667, 19.618], [0.302, 2.619, 16.614], [6.867, 10.219, 22.203], [10.242, 3.824, 18.357], [0.008, 10.381, 19.97], [6.817, 7.976, 19.791], [8.618, 2.381, 23.305], [5.072, 0.124, 17.767], [0.147, 2.401, 19.706], [6.872, 1.087, 23.679], [1.658, 4.789, 18.087], [6.603, 5.481, 16.0], [1.588, 6.566, 19.485], [3.278, 9.033, 17.811], [2.755, 1.989, 17.988], [2.192, 0.18, 12.9], [3.381, 1.997, 13.342], [8.541, 6.495, 15.957], [5.314, 7.797, 17.718], [4.048, 3.864, 16.435], [1.98, 4.2, 15.637], [2.66, 9.957, 10.911], [6.892, 4.191, 17.954], [8.618, 2.438, 13.235], [5.842, 9.863, 14.14], [5.578, 0.379, 10.488], [1.405, 7.77, 17.819], [10.335, 3.912, 11.891], [7.197, 9.37, 16.02]]}, "structure_after_r2SCAN": {"cell_angstrom": [10.5, 10.5, 29.0], "elements": "O O O O O O Si Si O Si Si O Si Si O O O Si O O O O O Si O Si O O O O O O Si O O Si Si Si O Si O O O O Si O O O Si O O Si Si Si O Si O O O Si O Si O O O Si O O O Si O O O Hf O Hf O O Hf O O O O O Hf Hf O O O O O O Hf O Hf O O O O Hf O O O O O O Hf Hf Hf Hf O O Hf O O O Hf Hf O O O Hf O O O Hf Hf Hf O Hf O O O Hf Hf O O Hf O O O O O Hf Ca O O Ca Ca O O Ca Ca Ca O Ca Ca O O O", "tags": "0100101101011100000011111000011001011101100101010000111000100011111111112112211222121222121121121111222111121211222221222121222221211211121121111111111111111111", "positions_angstrom": [[6.141, 8.973, 7.566], [8.876, 4.927, 17.592], [9.391, 1.949, 9.326], [10.166, 5.298, 6.52], [0.924, 7.933, 10.268], [6.963, 2.756, 8.678], [8.34, 3.211, 9.443], [8.485, 8.771, 14.768], [1.742, 6.793, 5.748], [3.184, 7.379, 14.385], [8.683, 5.002, 7.126], [7.891, 3.337, 10.963], [8.695, 3.678, 12.336], [1.013, 0.92, 16.051], [5.403, 3.307, 6.72], [3.148, 7.397, 7.924], [1.824, 9.548, 8.249], [3.17, 6.574, 6.52], [3.683, 3.306, 8.698], [4.172, 9.455, 9.315], [4.541, 9.299, 11.911], [8.377, 2.383, 18.318], [9.055, 7.154, 11.4], [3.525, 3.324, 10.324], [4.613, 6.902, 10.529], [0.199, 6.823, 6.27], [8.494, 9.266, 6.842], [4.538, 7.1, 5.791], [6.724, 8.22, 5.27], [3.654, 1.806, 10.892], [4.985, 1.104, 14.631], [7.877, 6.436, 6.904], [0.592, 8.653, 8.836], [0.92, 6.054, 12.113], [10.077, 9.801, 9.319], [9.073, 0.433, 9.829], [0.133, 7.405, 11.674], [4.743, 7.704, 11.922], [7.638, 0.006, 9.08], [7.711, 6.597, 12.276], [6.606, 0.665, 12.304], [3.407, 5.007, 6.771], [8.854, 4.558, 8.699], [2.103, 4.038, 10.698], [5.357, 8.448, 6.209], [8.154, 5.079, 12.981], [4.016, 9.436, 6.551], [2.437, 1.339, 15.332], [8.147, 7.855, 6.06], [7.968, 3.675, 6.44], [6.979, 1.038, 6.733], [7.304, 10.127, 7.553], [1.185, 9.613, 13.75], [5.5, 5.573, 10.234], [9.038, 0.411, 11.422], [4.506, 4.257, 7.687], [0.11, 7.644, 7.672], [5.345, 5.358, 8.6], [6.244, 7.448, 12.567], [3.329, 9.028, 7.999], [9.567, 7.525, 5.292], [6.842, 2.643, 7.068], [1.971, 3.788, 13.29], [8.372, 10.156, 13.881], [3.516, 7.1, 12.822], [8.117, 0.804, 12.745], [4.763, 4.25, 10.885], [2.108, 8.571, 14.621], [6.961, 5.85, 10.852], [1.232, 4.435, 12.031], [8.305, 7.448, 13.783], [0.332, 8.614, 12.743], [10.318, 3.13, 23.479], [4.867, 0.779, 19.384], [10.248, 4.777, 19.794], [10.316, 9.82, 21.953], [5.067, 8.702, 21.666], [4.818, 5.035, 17.992], [5.108, 6.424, 19.441], [5.066, 5.98, 21.467], [5.067, 3.45, 21.657], [6.814, 3.13, 23.476], [1.048, -0.182, 17.32], [8.566, 8.705, 21.66], [3.43, 3.519, 18.46], [6.816, 4.568, 21.947], [10.319, 5.936, 23.418], [10.314, 0.686, 23.43], [5.221, 2.323, 18.134], [1.565, 8.7, 21.662], [8.588, 10.01, 17.821], [3.224, 4.858, 19.912], [1.566, 7.228, 23.05], [6.775, -0.106, 19.656], [4.248, 1.531, 16.333], [8.567, 3.455, 21.664], [0.362, 0.068, 14.792], [2.906, 5.99, 15.179], [6.848, 4.949, 19.75], [6.832, 8.865, 17.844], [5.074, 0.729, 21.469], [8.566, 5.982, 21.464], [3.313, 8.376, 23.48], [10.247, 7.317, 19.472], [3.287, 10.006, 19.702], [3.333, 2.123, 19.98], [4.82, 5.919, 16.163], [1.566, 1.981, 23.055], [8.522, 6.187, 19.329], [5.066, 7.229, 23.053], [8.398, 7.452, 17.682], [9.739, 8.359, 15.697], [10.318, 4.566, 21.947], [3.317, 5.933, 23.422], [1.571, 5.977, 21.464], [10.315, 8.377, 23.477], [3.316, 9.814, 21.952], [10.205, 8.587, 17.793], [6.816, 5.936, 23.421], [6.817, 8.378, 23.479], [8.567, 0.735, 21.469], [1.675, 0.796, 19.349], [1.568, 3.448, 21.66], [4.551, 7.842, 15.116], [3.318, 3.127, 23.477], [3.317, 4.566, 21.947], [8.566, 7.232, 23.049], [5.068, 1.982, 23.051], [3.319, 0.685, 23.422], [8.77, 0.766, 19.344], [1.562, 0.728, 21.472], [3.285, 7.287, 19.367], [0.249, 2.326, 16.435], [6.817, 9.82, 21.954], [10.155, 3.468, 18.157], [-0.063, 9.984, 19.714], [6.8, 7.607, 19.567], [8.567, 1.982, 23.056], [5.021, -0.214, 17.503], [0.08, 2.013, 19.461], [6.821, 0.688, 23.429], [1.59, 4.465, 17.873], [6.51, 5.213, 15.738], [1.543, 6.208, 19.247], [3.252, 8.676, 17.579], [2.63, 1.677, 17.752], [2.028, 0.074, 12.794], [3.313, 1.846, 13.24], [8.486, 6.146, 15.706], [5.287, 7.439, 17.528], [3.945, 3.557, 16.2], [1.873, 3.974, 15.503], [2.568, 10.017, 10.805], [6.823, 3.826, 17.668], [8.521, 2.325, 13.246], [5.768, 9.652, 13.991], [5.528, 0.366, 10.46], [1.359, 7.428, 17.579], [10.24, 3.79, 11.884], [7.153, 8.864, 15.73]]}, "run_times": ["melt and quench of 2 cells with the learned potential PET-MAD, 64 runs (160 atoms): 2,224 to 5,007 s each on 4 vCPUs (AMD EPYC, Intel Xeon).", "r²SCAN relaxation, 128 runs (160 atoms): 94 to 841 s each on 16 vCPUs (AMD EPYC, Intel Xeon).", "HSE06 single point, 4 runs (160 atoms): 440 to 697 s each on 16 vCPUs (AMD EPYC, Intel Xeon)."]}